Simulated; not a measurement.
{"molecule": "Rh(Me-amd)(C2H4)2", "what": "The cross section and rate for the ionisation of (N,N'-dimethylacetamidinato)bis(ethylene)rhodium by electrons, with its polarisability, in the gas", "formula": "C8H17N2Rh", "ligands": {"Me-amd": "N,N'-dimethylacetamidinato", "C2H4": "ethylene"}, "about": "Each species is calculated as one molecule in vacuum, in its lowest form found. Molecules are chosen to fill series, and some have never been made.", "series": ["The ions of Rh(C2H4)2X, in the gas", "The ions of Rh(Me-amd)(C2H4)ₙ, in the gas"], "method": {"structure": "The lowest form found of the neutral, a singlet, from starts that the learned potential OrbMol-v2 proposed. It was relaxed in ωB97X-D3(BJ), in PySCF.", "cross_section": "The binary-encounter-Bethe (BEB) model of Kim and Rudd (Phys. Rev. A 50, 3954), a formula with no fitted constant, on the binding and kinetic energies of Hartree–Fock orbitals from PySCF 2.15.1. Those are in def2-TZVP. The level with the largest share (81%) of the orbital that ωB97X-D3(BJ)'s ion lacks is moved to ωB97M-V's vertical ionisation energy, as is any that lies above that, and the others keep Hartree–Fock's energies, which are often too deep. The rates depend strongly on those levels, so they're rougher than the peak. It's the total over all the ions that a collision gives, but leaves out excitation followed by autoionisation. Orbitals of like energies are listed together. Atoms beyond Ne have that basis uncontracted, and SBKJC core potentials, after Huo and Kim (Chem. Phys. Lett. 319, 576). Ionisation from those cores is left out.", "on_G₀W₀'s_levels": "The same sum, on ωB97X-D3(BJ)'s orbitals in that basis, with their binding energies from PySCF's G₀W₀ (density-fitted, by analytic continuation), and with no level moved. Each estimates a band of the photoelectron spectrum, without spin–orbit coupling, though beyond about 20 eV a real band often breaks up into satellites. Levels that DFT puts deeper than 40 eV only keep DFT's energies, and are marked so. A level's make-up is Löwdin's, in the free atoms' orbitals.", "dipole_and_polarisability": "ωB97M-V without its VV10 term, in PySCF, with all electrons in x2c-TZVPPall and diffuse functions. The polarisability is the electronic part alone, from the dipole in small static fields."}, "checks_against_measurements": ["On 1 measured peak cross section of a transition metal's compound, BEB on Hartree–Fock's levels is off by 0.30 Å² (2.0%), but that is too few to judge. BEB on G₀W₀'s levels is off by 9.7%.", "The rates, and the cross sections away from the peak, aren't checked.", "On 23 measured first photoelectron bands of transition metals' compounds (mostly closed shells), G₀W₀ is off by a mean of 0.25 eV (2.6%) and at most 0.7 eV, which passes the limit of 5% that was set beforehand. Their deeper levels aren't checked.", "On 16 measured polarisabilities (of hydrides, halides, three metallocenes and OsO4), ωB97M-V is off by a mean of 0.31 Å³ (3.6%), which passes the limit of 6% that was set beforehand, as do its trends. It had no case like this one, so this counts as unchecked."], "vertical_ionisation_energy_eV": {"ωB97M-V": 7.09, "PBE0-D3(BJ)": 6.99, "r²SCAN-D4": 6.97, "B2GP-PLYP-D3(BJ)": 7.33}, "Hartree–Fock_orbitals_[binding_eV,kinetic_eV,electrons]": [[8.2, 49.6, 2], [9.1, 63.9, 2, "moved to the ionisation energy"], [9.4, 61.6, 2], [10.3, 53.2, 4], [10.6, 45.5, 2], [11.2, 61.6, 2], [12.2, 38.6, 2], [12.5, 43.3, 2], [12.8, 36.3, 2], [13.3, 30.8, 2], [14.1, 27.4, 2], [14.3, 38.8, 2], [14.8, 32.2, 2], [15.2, 28.4, 4], [15.6, 28.5, 2], [16.0, 32.6, 4], [16.6, 27.2, 2], [16.9, 26.6, 2], [17.7, 32.7, 4], [17.9, 28.3, 2], [19.1, 41.3, 2], [21.4, 34.6, 2], [21.9, 32.9, 2], [23.7, 41.5, 2], [25.9, 37.7, 2], [27.0, 38.5, 2], [27.9, 39.1, 4], [31.0, 49.8, 2], [34.1, 48.9, 2], [63.3, 64.9, 6], [100.8, 43.3, 2], [305.9, 436.0, 16], [422.3, 601.9, 4]], "BEB_cross_section_Å²": {"8 eV": 0.162, "10 eV": 0.883, "12 eV": 2.22, "15 eV": 5.02, "20 eV": 11.2, "30 eV": 20.7, "50 eV": 28.8, "70 eV": 30.7, "100 eV": 30.1, "200 eV": 24.2, "500 eV": 14.4, "1000 eV": 8.75}, "its_peak": {"eV": 76, "Å²": 30.8}, "BEB_rate_coefficient_for_Maxwellian_electrons_m³_per_s": {"kT = 2 eV": {"value": 1.3e-15, "with_the_methods'_highest_and_lowest_ionisation_energies": [1.2e-15, 1.3e-15]}, "kT = 3 eV": {"value": 7.9e-15, "with_the_methods'_highest_and_lowest_ionisation_energies": [7.6e-15, 8.1e-15]}, "kT = 5 eV": {"value": 4.4e-14, "with_the_methods'_highest_and_lowest_ionisation_energies": [4.3e-14, 4.4e-14]}, "kT = 10 eV": {"value": 2.1e-13, "with_the_methods'_highest_and_lowest_ionisation_energies": [2.1e-13, 2.2e-13]}}, "on_G₀W₀'s_levels": {"G₀W₀_levels_[binding_eV,kinetic_eV,electrons,make-up]": [[7.2, 66.5, 2, "73% Rh 4d"], [7.5, 52.7, 2, "63% N 2p"], [8.1, 65.2, 4, "71% Rh 4d"], [8.8, 55.4, 2, "54% Rh 4d, 23% C 2p"], [9.7, 48.9, 2, "40% C 2p, 29% N 2p"], [9.8, 41.7, 2, "55% C 2p, 24% N 2p"], [11.1, 35.2, 2, "64% C 2p"], [11.6, 41.6, 2, "40% C 2p, 21% H 1s"], [11.8, 35.4, 2, "46% C 2p, 25% N 2p"], [12.1, 34.4, 2, "45% C 2p, 37% H 1s"], [12.9, 27.8, 2, "50% C 2p, 46% H 1s"], [13.4, 38.2, 2, "54% C 2p, 23% H 1s"], [13.9, 34.6, 2, "53% C 2p, 30% H 1s"], [14.3, 29.1, 4, "58% C 2p, 32% H 1s"], [14.4, 32.7, 4, "63% C 2p, 26% H 1s"], [14.6, 30.6, 2, "55% C 2p, 27% H 1s"], [15.1, 27.9, 2, "64% C 2p, 28% H 1s"], [15.6, 27.3, 2, "56% C 2p"], [16.1, 26.8, 2, "60% C 2p, 24% H 1s"], [16.1, 35.4, 2, "52% C 2p"], [16.2, 31.8, 2, "49% C 2p, 24% N 2p"], [17.2, 42.0, 2, "38% C 2p"], [18.8, 35.6, 2, "35% C 2s, 35% H 1s"], [19.2, 33.7, 2, "36% H 1s, 35% C 2s"], [21.0, 43.1, 2, "31% C 2s, 30% H 1s"], [22.8, 38.7, 2, "39% C 2s, 26% H 1s"], [23.8, 39.9, 6, "58% C 2s, 23% H 1s"], [26.4, 50.6, 2, "43% N 2s, 25% C 2p"], [28.9, 49.8, 2, "40% N 2s, 33% C 2s"], [55.8, 65.2, 6, "98% Rh 4p", "DFT's"], [89.1, 43.9, 2, "96% Rh 4s", "DFT's"], [279.9, 435.5, 16, "99% C 1s", "DFT's"], [391.6, 601.4, 4, "100% N 1s", "DFT's"]], "BEB_cross_section_Å²": {"8 eV": 0.231, "10 eV": 1.69, "12 eV": 3.71, "15 eV": 7.64, "20 eV": 15.3, "30 eV": 26.1, "50 eV": 34.6, "70 eV": 36.3, "100 eV": 35.1, "200 eV": 27.8, "500 eV": 16.3, "1000 eV": 9.9}, "its_peak": {"eV": 72, "Å²": 36.3}, "BEB_rate_coefficient_for_Maxwellian_electrons_m³_per_s": {"kT = 2 eV": 2.1e-15, "kT = 3 eV": 1.2e-14, "kT = 5 eV": 6.2e-14, "kT = 10 eV": 2.8e-13}, "agreement": "Its first level, at 7.20 eV, is 1% above ωB97M-V's vertical ionisation energy without its spin–orbit shift. Its peak is 18% above that on Hartree–Fock's levels, and its rate at kT = 3 eV is 53% above theirs."}, "in_ωB97M-V": {"dipole_moment_D": 2.36, "mean_polarisability_Å³": 22.5}, "atoms_in_ωB97X-D3(BJ)_Å": "Rh 0.000 0.000 0.000; C -1.271 -0.236 -2.978; N -1.376 -0.047 -1.549; C -1.926 1.052 -1.030; C -2.626 2.105 -1.847; N -1.713 1.132 0.283; C -2.012 2.333 1.031; H -2.263 -0.363 -3.447; H -0.703 -1.157 -3.173; H -0.753 0.593 -3.497; H -1.883 2.801 -2.268; H -3.329 2.685 -1.234; H -3.173 1.650 -2.684; H -3.099 2.525 1.078; H -1.521 3.239 0.629; H -1.666 2.199 2.067; C 1.703 -0.647 -1.063; C 1.074 -1.754 -0.483; H 1.535 -0.401 -2.118; H 2.642 -0.266 -0.650; H 1.510 -2.246 0.392; H 0.391 -2.379 -1.069; C 0.628 -0.150 2.012; C 1.245 0.953 1.411; H -0.272 -0.023 2.624; H 1.198 -1.061 2.218; H 2.306 0.917 1.147; H 0.844 1.962 1.559", "run_times": ["ωB97X-D3(BJ) relaxations of a neutral species, with its vibrations, and its single points in four functionals and with spin–orbit coupling, and its ions at that structure, its Hartree–Fock orbitals and its dipole in small fields, in PySCF (28 atoms): 1,860 s on 16 vCPUs (AMD EPYC).", "ωB97X-D3(BJ) single points of a neutral and its cation, with the neutral's Hartree–Fock orbitals and G0W0 levels, in PySCF (28 atoms): 551 s on 16 vCPUs (AMD EPYC)."]}